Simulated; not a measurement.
{"formula": "Th2BeC2", "space_group": "I4/mmm", "property": "optical response and colour of a metal", "method": {"name": "r²SCAN", "program": "dft", "known_error": "In our tests on 21 metals, its reflectance near 633 nm missed the measured one by 4 percentage points in the median, but by 19 to 28 in copper, TiN and AuAl₂, and in an earlier test by 38 in VN."}, "notes": ["The spectrum is that of independent particles, without local fields or spin–orbit coupling. The free electrons' damping isn't calculated, but taken as 0.1 eV. The transitions between bands are smeared by 0.1 eV, and their lifetimes, which would smooth peaks and dips, are left out.", "A reflectance is a flat surface's at normal incidence, and the colour is that of its mirror reflection in daylight. They and ε are means over polarisations. The film is free-standing and has that mean ε, and the sunlight is AM1.5G. The sphere is far smaller than the wavelength, and a value for a range is a mean over photon energy.", "The lowest plasmon is taken as the first energy at which ε₁ rises through zero with an ε₂ under 2, or under 5 if that zero is sharp. The strongest peak of energy loss can lie far higher. Over 8 eV ε₁ often grazes zero, so the plasmon can be many eV wide, and another zero could have counted. Its energy hasn't been tested against measurement."], "values": {"unscreened_plasma_energy_of_free_electrons_eV": 5.24, "least_unscreened_plasma_energy_over_polarisations_eV": 4.65, "polarisation_of_plasmon_and_onset": "along c", "lowest_plasmon_eV": 15.09, "interband_onset_eV": null, "reflectance_percent": {"450 nm": 33, "550 nm": 37, "633 nm": 45, "650 nm": 47}, "permittivity_at_633_nm": {"ε1": -1.5, "ε2": 9.9}, "interband_ε2": {"0.5 eV": 23, "0.75 eV": 15, "1 eV": 7.5, "1.25 eV": 6.7, "1.5 eV": 9.1, "2 eV": 9.0, "3 eV": 7.7, "5 eV": 7.7}, "plasmonic_quality_−ε1/ε2_at_633_nm": 0.16, "colour_CIELAB": {"L*": 68, "a*": 6, "b*": 6, "C*": 9}, "sunlight_absorbed_by_an_opaque_piece_percent": 50, "daylight_through_a_10_nm_film_percent": 46, "width_of_hyperbolic_range_eV": 0.0, "absorption_of_a_small_sphere_in_water_um2_per_um3": {"400 to 700 nm": 21, "700 to 1350 nm": 11}, "mean_interband_ε2_from_800_to_2500_nm": 11}, "structure": {"cell": {"a": 3.82, "c": 11.723}, "sites": [["Th", "4e", 0, 0, 0.3555], ["Be", "2a", 0, 0, 0], ["C", "4e", 0, 0, 0.1492]], "relaxed_in": "r²SCAN", "starting_structure": "a calculated one, made by putting other elements into a structure from the Materials Project or the Crystallography Open Database and relaxing it with the learned potential PET-OMat"}, "ground_state": {"method": "r²SCAN", "program": "dft", "energy_above_hull_meV_per_atom": 0, "magnetic_order": "none"}, "notes_on_the_results": {"notes": ["The free electrons' plasma energy is 5.24 eV (4.6 across c and 6.2 along c). The plasmon is given for light polarised along c, where the crystal conducts best. That polarisation's ε₁ first rises through zero at 1.51 eV, but with an ε₂ of 11 that is too damped to count as a plasmon. The lowest zero that is sharp, or has little loss, is the plasmon at 15.09 eV.", "Up to 8 eV, the mean ε₂ of the transitions between bands has local peaks of 14 at 1.7 eV and 12 at 4.1 eV. For light polarised along c, the ε₂ of the transitions between bands is already over 1 at 0.3 eV, the lowest energy that is looked at, so no onset is given. A clear window, in which it stays under 1 just above the plasmon, is looked for only where the plasmon lies under 5 eV.", "At 633 nm, by axis, ε is 0.43 + 9.2i across c and −5.5 + 11i along c. Depending on the polarisation, it reflects 40% across c and 57% along c, a contrast of 17 points.", "Between 0.5 and 5 eV, a small sphere of it in water absorbs with its most prominent peak at 3.08 eV, where its cross-section for each volume is 24 μm² per μm³ and ε is 3.2 + 6.0i. By 5 eV that cross-section has risen further, to 42. The sphere's plasmon needs ε₁ near −3.5 and a small ε₂.", "From 4.12 eV to 5.85 eV, ε₁ is negative for one polarisation and positive for another, and that is the widest of several such stretches. But to count as hyperbolic it has to be larger in size than ε₂ in both, and no such range is 0.05 eV wide. Within that stretch it comes nearest at 4.74 eV, where ε is 4.9 + 7.2i across c and −7.6 + 11i along c."]}, "run_times": {"this_property": ["r²SCAN single point with independent-particle optics (5 atoms, 800 k-points, 400-point k-mesh for the optics, 69 bands, k·p interpolation between the k-points): 36 s on 4 vCPUs (Intel Xeon)."]}}